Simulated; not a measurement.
{"formula": "Ba2CrSe4", "space_group": "Pnma", "property": "Bader charges", "method": {"name": "r²SCAN+rVV10, with Bader's analysis of the density", "program": "our DFT code", "known_error": "In our tests on over 100 crystals, our DFT code's and VASP's mean charges of an element differed by 0.01 e in the median, and by about 0.3 e at most, in perchlorates, where our DFT code's match a calculation with all the electrons."}, "notes": ["Sites are numbered by element in the order of the structure's list, and are given only where an element's atoms differ by 0.05 e or more.", "A Bader charge is not an oxidation state: in a salt it's usually smaller, and in an alloy it also counts how the atoms share the space.", "Our own script averages the atoms' charges, and gives any maximum of the density on a bond between two like atoms of a non-metal or metalloid to those atoms.", "The remaining notes are on the crystal's structure and ground state.", "Without a U, the gap in r²SCAN+rVV10 of a compound with moments on an open d shell can be several times too narrow.", "r²SCAN+rVV10 can choose the wrong magnetic order, or give one to a crystal that really has none."], "structure": {"cell": {"a": 9.486, "b": 6.935, "c": 12.463}, "sites": [["Ba", "4c", 0.0327, 0.25, 0.1637], ["Ba", "4c", 0.3613, 0.25, 0.8985], ["Cr", "4c", 0.2657, 0.25, 0.5696], ["Se", "4c", 0.0051, 0.25, 0.8932], ["Se", "4c", 0.2017, 0.25, 0.3921], ["Se", "8d", 0.1582, 0.512, 0.6417]], "relaxed_in": "r²SCAN+rVV10", "starting_structure": "a calculated one from the Alexandria database"}, "values": {"mean_charges_e": {"Ba": 1.48, "Cr": 1.17, "Se": -1.03}, "charges_of_unlike_sites_e": {"Se1": -1.11, "Se2": -1.05, "Se3": -0.99}, "mean_basin_volumes_Å3": {"Ba": 27.7, "Cr": 11.4, "Se": 34.6}}, "ground_state": {"method": "r²SCAN+rVV10", "program": "our DFT code", "energy_above_hull_meV_per_atom": 69, "magnetic_order": "ferromagnetic"}, "run_times": {"this_property": ["Our DFT code, r²SCAN+rVV10 single point with Bader charges (28 atoms, 48 k-points, spin-polarised): 1.7 min on 16 vCPUs (AMD EPYC)."]}}